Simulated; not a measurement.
{"formula": "K2Ba3Br8", "space_group": "Cmmm", "property": "spin–orbit splittings at the band edges", "method": {"name": "r²SCAN with spin–orbit coupling", "program": "dft", "known_error": "In our tests on 11 semiconductors with no atom heavier than tellurium, r²SCAN's split-off energies were typically 5% under the measured ones (in Carrier and Wei, arXiv:cond-mat/0403409), while its gaps are usually too narrow, and its spin splittings have had only one test against measurement (Sakano et al., arXiv:1205.3005)."}, "notes": ["The bands, and so the gap, were made self-consistent with spin–orbit coupling, with no atom moved.", "The crystal has an inversion, which with time reversal keeps every level twofold, so no band's spins are split.", "Coordinates of k are in the reciprocal axes of the conventional cell.", "The remaining notes are on the crystal's structure and ground state.", "The gap of a halide in r²SCAN+rVV10 is typically 25 to 35% too narrow, by our tests."], "structure": {"cell": {"a": 11.346, "b": 15.695, "c": 5.451}, "sites": [["K", "4i", 0, 0.2642, 0], ["Ba", "2a", 0, 0, 0], ["Ba", "4h", 0.2813, 0, 0.5], ["Br", "4j", 0, 0.1156, 0.5], ["Br", "4j", 0, 0.3744, 0.5], ["Br", "8p", 0.2373, 0.1195, 0]], "relaxed_in": "r²SCAN+rVV10", "starting_structure": "a calculated one from the Alexandria database"}, "values": {"r²SCAN_gap_without_the_coupling_eV": 4.46, "r²SCAN_gap_with_the_coupling_eV": 4.44, "valence_top_at": "Γ", "conduction_bottom_at": "zone-boundary point k = (0, 1, 0)", "valence_spin_splitting_meV": 0, "valence_spin_splitting_coefficient_α_eV_Å": 0, "conduction_spin_splitting_meV": 0, "conduction_spin_splitting_coefficient_α_eV_Å": 0}, "ground_state": {"method": "r²SCAN+rVV10", "program": "dft", "energy_above_hull_meV_per_atom": 93, "magnetic_order": "none"}, "notes_on_the_results": {"notes": ["Without the coupling, neither edge is a threefold level that lies clear of the other bands, so no split-off energy is given."]}, "run_times": {"this_property": ["r²SCAN single point, 2 runs (13 atoms): 15 s (24 k-points) and 32 s (105 k-points) on 4 vCPUs (Intel Xeon).", "r²SCAN single point with band energies (13 atoms, 24 k-points, bands at 49 k-points): 14 s on 16 vCPUs (Intel Xeon).", "r²SCAN single point with band energies (13 atoms, 24 k-points, bands at 8 k-points): 18 s on 4 vCPUs (Intel Xeon).", "r²SCAN+SOC single point with band energies (13 atoms, 24 k-points, with a search for the band edges over many further k-points): 54 s on 16 vCPUs (Intel Xeon).", "Together these used 22 vCPU-minutes."]}}